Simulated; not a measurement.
{"material": "amorphous In₂O₃", "defect": "N in place of O", "method": "These results are calculated by density functional theory, in the hybrid HSE06 unless a key names another functional. The film is modelled by 6 periodic cells, with no surface, which were chosen from 8 for a low energy and a wide gap. First the learned potential PET-MAD-S 1.6 quenched them from the melt at about 60 K/ps, with springs to keep hot anions from pairing. r²SCAN then aged each by keeping whichever of over 100 local disturbances lowered it, and r²SCAN+rVV10 relaxed it to zero stress. Plain r²SCAN then relaxed its atoms once more. Each site is a random O atom of a cell. The film only relaxes about the defect, and isn't melted or annealed with it, so an impurity that was there during growth may be bonded otherwise. Our plane-wave PAW DFT code relaxed each charge at fixed volume and spin, first in r²SCAN (500 eV) from distorted starts and from the neighbouring charges' structures, and then in HSE06 (450 eV) from the best of those, at the k-point (¼, ¼, ¼), with Γ too for the band edges. Spin–orbit coupling and zero-point motion are left out. Charged cells have Kumagai and Oba's correction, and vertical levels that of Gake et al., both in our own code, with the film's dielectric constants from perturbation theory in r²SCAN, at Γ in one to three of its cells.", "known_error": "In our tests, mostly on vacancies, H and main-group guests in oxides and nitrides, a site's thermodynamic level in HSE06 moved by 0.05 eV in VASP at the same structures (root mean square), by 0.2 in a cell four times as large, and by 0.2 with 60% more starts, which moved a mean of six sites by 0.1. Most hardly moved, and a few by 1 eV or more. Those starts moved HSE06's vertical levels by 0.4 eV, and formation energies in both HSE06 and r²SCAN by 0.2, apart from two sites in Si₃N₄. Where we compared them, HSE06's gaps of such cells lay from about 1.5 eV under measured ones (SiO₂ and AlN) to about 1 over (Nb₂O₅), so whether a level near an edge is in a real film's gap isn't settled.", "check_against_measurements": "In HSE06, eleven vertical levels in amorphous oxides were 0.9 eV from measured absorption, photoemission and detrapping energies (root mean square), which misses our bar of 0.6, though an absorption also has the attraction that these leave out. The error in a change was 1.2 eV, against 2.1 for predicting none. HSE06's thermodynamic levels in two silicate glasses failed against redox potentials in melts: under 80% of pairs were in order, and changes were worse than predicting none. A melt compensates each charge and these cells don't, and the errors follow the defect's charge, by about 1 eV for each unit.", "definitions": "A level is the Fermi level at which two relaxed charges are equal in energy, whatever barrier lies between them. A vertical level keeps the atoms of its first charge, and has no attraction between electron and hole. Each method's edges are its own highest filled and lowest empty levels of the same cell with nothing added. They can be tail states, and they and the film's own traps can lie on the miscoordinated atoms that a fast quench leaves. U is the level at which a charge gains an electron less that at which it loses one. It is given only at sites where every carrier is on or beside the defect, so its mean needn't be the difference of the mean levels. A carrier counts as spread if under about half of it lies in a sphere of 15 atoms' volume. So small a cell can't hold a shallow, hydrogen-like state. A state with no unpaired electron is spin-restricted. Each method has its own state of each charge, which is the lowest that it found, except that one with a spread carrier has to be 0.7 eV lower to count, and one with a carrier trapped elsewhere 0.5 eV. Charges that weren't tried can be lower, as the film itself can trap further carriers. A bond is any contact within 0.45 Å of the covalent radii's sum that no third atom bridges at over 80°. Formation energies have the Fermi level at the method's own valence edge, and exchange atoms with N₂ molecules and O₂ molecules. They leave out what the glass itself gained, where undoing the defect shows a gain. An atom's spin or share is that in its Voronoi cell.", "charges_tried": ["+1", "0", "−1"], "site": "2 of 6", "place_angstrom": [7.83, 2.53, 10.87], "bonds_of_the_O_that_was_there_in_r2scan": "In at 2.14, In at 2.15, In at 2.16, In at 2.19 Å", "the_host_cells_atoms_by_number_of_bonds_in_r2scan": {"In": {"5": 19, "6": 22, "7": 1}, "O": {"3": 18, "4": 45}}, "structure_before_relaxing_made_from_the_r2scan_host": {"lattice_angstrom": [[11.011, 0.068, -0.165], [0.068, 11.144, -0.133], [-0.165, -0.133, 11.095]], "positions_angstrom": {"In1": [7.03, -0.02, 6.07], "In2": [4.35, 1.04, 2.38], "In3": [1.5, 3.74, 6.11], "In4": [4.07, 0.59, 5.66], "In5": [9.76, 1.9, 5.85], "In6": [2.06, 3.99, 1.46], "In7": [8.96, 6.76, 9.19], "In8": [4.43, 3.68, 4.16], "In9": [1.28, 1.37, 3.25], "In10": [10.32, 9.56, 10.02], "In11": [4.22, 0.92, 9.65], "In12": [7.34, 2.62, 3.41], "In13": [8.69, 1.76, 9.04], "In14": [-0.02, 4.13, 9.11], "In15": [7.25, 8.34, 1.1], "In16": [4.7, 8.83, 3.57], "In17": [3.18, 4.11, 9.5], "In18": [10.09, 4.4, 3.82], "In19": [7.63, 0.73, 0.72], "In20": [4.25, 5.98, 6.35], "In21": [1.49, 9.85, 4.96], "In22": [9.9, 9.94, 6.85], "In23": [6.92, 6.03, 3.45], "In24": [5.56, 6.45, 9.33], "In25": [1.92, 6.56, 4.07], "In26": [0.68, 6.75, 7.15], "In27": [6.13, 3.58, 0.26], "In28": [6.62, 7.95, 6.31], "In29": [1.81, 6.92, 10.54], "In30": [9.26, 10.92, 3.19], "In31": [5.74, 3.12, 7.5], "In32": [9.79, 3.22, 0.81], "In33": [9.64, 7.81, 4.27], "In34": [10.13, 6.5, 1.19], "In35": [7.06, 9.64, 9.37], "In36": [8.12, 4.97, 6.66], "In37": [1.24, 9.05, 1.87], "In38": [1.43, 0.95, 7.62], "In39": [1.14, 0.89, 10.77], "In40": [4.53, 5.98, 1.22], "In41": [3.15, 8.77, 7.74], "In42": [4.33, 9.76, 0.11], "O43": [5.11, 10.19, 2.05], "O44": [9.52, 5.24, 10.54], "O45": [8.65, 11.01, 9.92], "O46": [2.85, 0.16, 3.95], "O47": [2.54, 7.28, 6.13], "O48": [4.61, 4.86, 8.09], "O49": [2.59, 8.57, 3.64], "O50": [8.52, 7.2, 2.42], "O51": [8.08, 10.14, 1.71], "O52": [0.18, 7.49, 3.02], "O53": [2.35, 1.99, 9.32], "O54": [7.79, 3.33, 7.94], "O55": [5.53, 1.05, 7.16], "O56": [5.88, -0.08, 10.57], "O57": [8.72, 9.61, 4.87], "O58": [3.71, 6.19, 10.29], "O59": [3.35, 0.65, 0.51], "O60": [6.16, 1.99, 1.69], "O61": [5.39, 7.1, 4.83], "O62": [9.91, 8.45, 8.28], "O63": [9.98, 5.62, 7.68], "O64": [8.27, 4.38, 2.69], "O65": [6.4, 5.63, 0.02], "O66": [8.12, 6.62, 5.2], "O67": [0.27, 2.66, 4.56], "O68": [1.69, 4.87, 7.91], "O69": [3.0, 2.7, 2.93], "O70": [0.55, 10.55, 0.57], "O71": [0.06, 2.7, 7.42], "O72": [5.48, 9.96, 5.2], "O73": [7.41, 9.51, 7.35], "O74": [1.59, 7.82, 8.71], "O75": [5.72, 7.46, 2.23], "O76": [2.99, 4.85, 5.04], "O77": [5.36, 1.8, 4.26], "O78": [8.74, 3.63, 5.21], "O79": [0.32, 10.54, 3.27], "O80": [2.81, 2.13, 6.41], "O81": [2.68, 5.85, 2.25], "O82": [4.92, 7.66, 7.63], "O83": [0.08, 0.13, 6.09], "O84": [0.31, 5.56, 5.18], "O85": [8.73, 0.65, 7.25], "O86": [5.87, 4.4, 5.75], "O87": [5.76, 8.32, 10.48], "O88": [10.94, 4.69, 1.92], "O89": [8.12, 1.07, 4.62], "O90": [10.43, 2.46, 10.0], "O91": [9.04, 1.66, 2.17], "O92": [0.21, 7.83, 0.25], "O93": [3.97, 3.93, 0.47], "O94": [3.68, 10.12, 9.2], "O95": [0.08, 8.41, 5.86], "O96": [0.82, 2.22, 1.38], "O97": [8.41, 8.28, 10.51], "O98": [1.36, 4.76, 10.62], "O99": [7.26, 6.47, 7.96], "O100": [0.39, 10.95, 8.88], "O101": [2.91, 8.42, 0.78], "O102": [5.14, 2.74, 9.5], "O103": [5.55, 4.65, 2.72], "O104": [2.72, 10.44, 6.56], "N105": [7.83, 2.53, 10.87]}}, "gap_in_hse06_ev": 2.09, "gap_in_r2scan_ev": 1.08, "levels": [{"charges": "+1/0", "above_valence_edge_in_hse06_ev": 1.71, "below_conduction_edge_in_hse06_ev": 0.38, "above_valence_edge_in_r2scan_ev": 0.72}, {"charges": "0/−1", "above_valence_edge_in_hse06_ev": 1.67, "below_conduction_edge_in_hse06_ev": 0.42, "above_valence_edge_in_r2scan_ev": 0.99}, {"charges": "+1/−1", "above_valence_edge_in_hse06_ev": 1.69, "below_conduction_edge_in_hse06_ev": 0.4, "above_valence_edge_in_r2scan_ev": 0.86}], "vertical_levels": [{"from_charge": "0", "to_charge": "+1", "above_valence_edge_in_hse06_ev": 0.02, "below_conduction_edge_in_hse06_ev": 2.07}, {"from_charge": "0", "to_charge": "−1", "above_valence_edge_in_hse06_ev": 2.75, "below_conduction_edge_in_hse06_ev": -0.66, "notes_on_hse06": ["Here it lies within the conduction band."]}, {"from_charge": "−1", "to_charge": "0", "above_valence_edge_in_hse06_ev": 0.72, "below_conduction_edge_in_hse06_ev": 1.37}], "u_by_charge_in_hse06_ev": {"0": -0.04}, "states_in_hse06": [{"charge": "+1", "unpaired_electrons": 0, "carriers": "on or beside the defect", "lowest_of_the_charges_tried_at_fermi_levels": "below 1.69 eV", "formation_energy_in_hse06_ev": 3.25, "formation_energy_in_r2scan_ev": 4.19, "correction_included_in_hse06_ev": 0.07, "bonds_of_the_added_N": "O at 1.51, In at 2.15, In at 2.16, In at 2.27 Å", "new_bonds_between_anions": ["O102–N105 at 1.51 Å"], "other_minima": [{"uncorrected_energy_over_this_in_hse06_ev": 0.63, "unpaired_electrons": 2}], "unpaired_electrons_tried_in_either_method": [0, 2], "starts": {"HSE06": 2, "r²SCAN": 11}, "largest_force_ev_per_angstrom": 0.041, "relaxed_positions_of_atoms_that_moved_over_0.15_angstrom": {"In1": [6.93, 0.1, 5.99], "In6": [2.25, 4.02, 1.48], "In7": [9.02, 6.89, 9.08], "In10": [10.43, 9.72, 10.04], "In11": [4.43, 0.87, 9.5], "In12": [7.55, 2.73, 3.32], "In18": [10.25, 4.42, 3.69], "In19": [7.51, 0.73, 0.63], "In22": [9.71, 9.92, 6.7], "In23": [6.8, 6.2, 3.55], "In27": [6.2, 3.81, 0.67], "In29": [1.74, 6.95, 10.42], "In32": [10.03, 3.13, 0.9], "In35": [7.21, 9.58, 9.36], "In39": [1.49, 0.83, 10.83], "In40": [4.4, 6.38, 1.03], "O44": [9.6, 5.41, 10.39], "O48": [4.68, 4.69, 8.2], "O53": [2.63, 2.04, 9.3], "O54": [7.95, 3.3, 7.63], "O55": [5.42, 1.08, 7.29], "O56": [5.87, -0.27, 10.49], "O58": [3.65, 6.26, 10.08], "O59": [3.59, 0.69, 0.5], "O60": [6.21, 1.96, 1.84], "O62": [9.83, 8.69, 8.32], "O64": [8.7, 4.16, 2.19], "O65": [6.34, 5.81, 0.15], "O70": [0.83, 10.49, 0.59], "O77": [5.31, 1.69, 4.46], "O78": [8.74, 3.77, 4.96], "O80": [2.67, 2.05, 6.4], "O81": [2.99, 5.76, 2.43], "O88": [11.24, 4.75, 1.88], "O90": [10.23, 2.62, 10.02], "O91": [9.06, 1.52, 1.93], "O93": [4.1, 4.08, 0.42], "O96": [1.0, 2.2, 1.34], "O100": [0.52, 11.17, 9.08], "O101": [3.03, 8.25, 0.78], "O102": [5.79, 2.52, 9.65], "O103": [6.06, 4.39, 2.95], "N105": [7.1, 2.41, 10.38]}}, {"charge": "0", "unpaired_electrons": 1, "carriers": "on or beside the defect", "formation_energy_in_hse06_ev": 4.97, "formation_energy_in_r2scan_ev": 4.9, "bonds_of_the_added_N": "In at 2.13, In at 2.13, In at 2.22, In at 2.35 Å", "atoms_with_most_spin": [{"atom": "N105", "spin": 0.81}], "unpaired_electrons_tried_in_either_method": [1], "starts": {"HSE06": 1, "r²SCAN": 13}, "largest_force_ev_per_angstrom": 0.018, "relaxed_positions_of_atoms_that_moved_over_0.15_angstrom": {"O64": [8.2, 4.37, 2.87], "O78": [8.83, 3.64, 5.34]}}, {"charge": "−1", "unpaired_electrons": 0, "lowest_of_the_charges_tried_at_fermi_levels": "above 1.69 eV", "formation_energy_in_hse06_ev": 6.64, "formation_energy_in_r2scan_ev": 5.9, "correction_included_in_hse06_ev": 0.11, "bonds_of_the_added_N": "In at 2.09, In at 2.10, In at 2.10, In at 2.13 Å", "unpaired_electrons_tried_in_either_method": [0], "starts": {"HSE06": 1, "r²SCAN": 8}, "largest_force_ev_per_angstrom": 0.023, "relaxed_positions_of_atoms_that_moved_over_0.15_angstrom": {"O64": [8.17, 4.41, 2.85], "O91": [9.08, 1.66, 2.33]}}]}